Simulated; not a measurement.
{"formula": "BaAl(BO3)F2", "space_group": "P-62c", "property": "phonon spectrum", "method": {"name": "harmonic phonons by finite displacements in r²SCAN", "program": "The DFT code for the forces and phonopy 4.13 for the interpolation, with our own scripts for the force constants and sums", "known_error": "In our tests of r²SCAN on insulators without moments, the highest optical frequency at Γ, without any longitudinal shift, was typically 1.3% from the measured one (91 crystals) and the entropy at 298 K 1.2% (62), with nine in ten within about 6 and 4%, but one soft polar mode was 30% too low."}, "notes": ["The force constants are from frozen waves at 8 distinct wavevectors, on a superlattice that is at least 16 Å across.", "The LO–TO splitting is from Born charges and ε∞ found by perturbation theory with r²SCAN.", "The optical frequencies at Γ are without the shift of the longitudinal modes.", "The sums over the modes are given whether or not the crystal survives to each temperature, and leave out anharmonicity and thermal expansion.", "An instability between the calculated wavevectors could be missed, as could a weak one to a uniform strain.", "The Debye temperature is that of a Debye spectrum with the same mean frequency, and can lie far from the usual one, which rests on the sound waves.", "The dispersion's lines are in the reciprocal axes of the conventional cell, and run from Γ up to the wave that doubles the primitive cell. A point with * is interpolated, which is least sure for the lowest branches, and can make a real mode imaginary. At ζ = 0 the longitudinal modes have their shift for that direction.", "The remaining notes are on the crystal's structure and ground state.", "The gap in r²SCAN is typically 20 to 30% too narrow, by our tests."], "structure": {"cell": {"a": 4.887, "c": 9.373}, "sites": [["Ba", "2a", 0, 0, 0], ["Al", "2c", "1/3", "2/3", 0.25], ["B", "2d", "2/3", "1/3", 0.25], ["O", "6h", 0.3829, 0.0555, 0.25], ["F", "4f", "1/3", "2/3", 0.0538]], "relaxed_in": "r²SCAN", "starting_structure": "a measured one from the Crystallography Open Database"}, "values": {"has_imaginary_modes": false, "highest_frequency_cm-1": 1383, "optical_frequencies_at_gamma_cm-1": [80, 80, 121, 121, 122, 122, 127, 129, 129, 133, 149, 155, 155, 248, 248, 272, 272, 346, 346, 362, 363, 363, 371, 375, 386, 471, 485, 502, 515, 515, 517, 517, 547, 703, 745, 746, 746, 747, 747, 986, 987, 1288, 1288, 1289, 1289], "highest_longitudinal_frequency_at_gamma_cm-1": 1383, "frequencies_at_zone_boundary_cm-1": {"A": [52, 52, 52, 52, 79, 79, 118, 118, 118, 118, 147, 147, 147, 147, 177, 177, 259, 259, 259, 259, 356, 356, 356, 356, 366, 366, 386, 386, 476, 476, 516, 516, 516, 516, 570, 570, 743, 743, 747, 747, 747, 747, 987, 987, 1288, 1288, 1288, 1288], "M": [76, 81, 84, 86, 88, 118, 119, 121, 129, 139, 140, 141, 146, 148, 161, 169, 286, 289, 322, 330, 336, 342, 347, 349, 370, 372, 401, 412, 415, 420, 462, 464, 514, 521, 557, 560, 708, 714, 731, 735, 759, 760, 1014, 1014, 1308, 1311, 1349, 1369], "L": [82, 82, 88, 88, 96, 96, 124, 124, 136, 136, 139, 139, 153, 153, 160, 160, 287, 287, 327, 327, 336, 336, 355, 355, 364, 364, 407, 407, 415, 415, 463, 463, 525, 525, 560, 560, 709, 709, 734, 734, 759, 759, 1014, 1014, 1310, 1310, 1357, 1357]}, "dispersion_cm-1": {"(ζ, 0, 0)": {"ζ = 0": [0, 0, 0, 80, 80, 121, 121, 122, 127, 129, 129, 133, 149, 155, 155, 168, 248, 264, 272, 272, 346, 346, 362, 363, 363, 371, 375, 386, 471, 485, 502, 515, 517, 517, 547, 568, 703, 745, 746, 746, 747, 774, 986, 987, 1288, 1288, 1289, 1383], "ζ = 1/4*": [57, 57, 77, 82, 95, 107, 123, 124, 124, 132, 141, 142, 149, 160, 163, 169, 266, 276, 285, 293, 336, 341, 345, 347, 366, 368, 392, 401, 442, 458, 494, 495, 506, 537, 547, 567, 705, 729, 739, 741, 755, 766, 1000, 1001, 1298, 1299, 1321, 1378], "ζ = 1/2": [76, 81, 84, 86, 88, 118, 119, 121, 129, 139, 140, 141, 146, 148, 161, 169, 286, 289, 322, 330, 336, 342, 347, 349, 370, 372, 401, 412, 415, 420, 462, 464, 514, 521, 557, 560, 708, 714, 731, 735, 759, 760, 1014, 1014, 1308, 1311, 1349, 1369]}, "(ζ, ζ, 0)": {"ζ = 0": [0, 0, 0, 80, 80, 121, 121, 122, 127, 129, 129, 133, 149, 155, 155, 168, 248, 264, 272, 272, 346, 346, 362, 363, 363, 371, 375, 386, 471, 485, 502, 515, 517, 517, 547, 568, 703, 745, 746, 746, 747, 774, 986, 987, 1288, 1288, 1289, 1383], "ζ = 1/3": [85, 85, 87, 89, 98, 98, 124, 124, 130, 134, 135, 135, 146, 146, 159, 182, 308, 308, 324, 326, 326, 339, 339, 345, 349, 391, 404, 404, 412, 412, 450, 452, 516, 516, 588, 588, 700, 700, 710, 710, 768, 773, 1018, 1018, 1321, 1342, 1342, 1343], "ζ = 1/2": [76, 81, 84, 86, 88, 118, 119, 121, 129, 139, 140, 141, 146, 148, 161, 169, 286, 289, 322, 330, 336, 342, 347, 349, 370, 372, 401, 412, 415, 420, 462, 464, 514, 521, 557, 560, 708, 714, 731, 735, 759, 760, 1014, 1014, 1308, 1311, 1349, 1369]}, "(0, 0, ζ)": {"ζ = 0": [0, 0, 0, 80, 80, 121, 121, 122, 122, 129, 129, 133, 149, 155, 155, 189, 248, 248, 272, 272, 346, 346, 362, 363, 363, 371, 385, 386, 471, 485, 515, 515, 517, 517, 547, 588, 741, 745, 746, 746, 747, 747, 986, 987, 1288, 1288, 1289, 1289], "ζ = 1/4*": [27, 27, 41, 72, 72, 112, 118, 118, 121, 121, 137, 137, 153, 153, 163, 186, 251, 251, 267, 267, 349, 349, 361, 361, 363, 370, 385, 386, 472, 481, 515, 515, 517, 517, 555, 583, 742, 745, 746, 746, 747, 747, 986, 987, 1288, 1288, 1289, 1289], "ζ = 1/2": [52, 52, 52, 52, 79, 79, 118, 118, 118, 118, 147, 147, 147, 147, 177, 177, 259, 259, 259, 259, 356, 356, 356, 356, 366, 366, 386, 386, 476, 476, 516, 516, 516, 516, 570, 570, 743, 743, 747, 747, 747, 747, 987, 987, 1288, 1288, 1288, 1288]}}, "density_of_states": {"bin_width_cm-1": 100, "percent_of_modes": [10, 23, 5, 17, 10, 9, 0, 12, 0, 1, 3, 0, 1, 7]}, "mean_frequency_cm-1": 453, "mean_frequency_by_element_cm-1": {"Ba": 96, "Al": 464, "B": 915, "O": 530, "F": 279}, "debye_temperature_of_the_mean_frequency_K": 869, "widest_gap_cm-1": 270, "branch_groups": [{"branches": 16, "range_cm-1": [0, 189], "kinetic_energy_percent": {"Ba": 37, "F": 31, "O": 22}}, {"branches": 20, "range_cm-1": [248, 589], "kinetic_energy_percent": {"O": 40, "F": 35, "Al": 19}}, {"branches": 6, "range_cm-1": [699, 774], "kinetic_energy_percent": {"O": 57, "B": 29, "Al": 14}}, {"branches": 2, "range_cm-1": [986, 1018], "kinetic_energy_percent": {"O": 95}}, {"branches": 4, "range_cm-1": [1288, 1383], "kinetic_energy_percent": {"B": 72, "O": 28}}], "zero_point_energy_meV_per_atom": 84.2, "vibrational_free_energy_meV_per_atom": {"50 K": 84, "100 K": 82, "200 K": 73, "298 K": 56, "600 K": -27, "1000 K": -189}, "vibrational_entropy_J_per_K_mol_atoms": {"50 K": 1.6, "100 K": 5.5, "200 K": 12.9, "298 K": 19.1, "600 K": 32.9, "1000 K": 44.6}, "isochoric_heat_capacity_J_per_K_mol_atoms": {"50 K": 3.6, "100 K": 7.9, "200 K": 13.7, "298 K": 17.2, "600 K": 21.9, "1000 K": 23.6}, "isochoric_specific_heat_at_298_K_J_per_g_K": 0.528, "mean_on_site_force_constant_N_per_m": {"Ba": 89, "Al": 411, "B": 650, "O": 372, "F": 109}, "rms_displacement_along_one_axis_at_298_K_Å": {"Ba": 0.088, "Al": 0.077, "B": 0.079, "O": 0.093, "F": 0.111}, "rms_displacement_along_one_axis_at_0_K_Å": {"Ba": 0.038, "Al": 0.045, "B": 0.053, "O": 0.057, "F": 0.065}, "rms_displacement_by_axis_at_298_K_Å": {"Ba": {"c": 0.087, "perpendicular to c": 0.089}, "Al": {"c": 0.085, "perpendicular to c": 0.072}, "B": {"c": 0.092, "perpendicular to c": 0.071}, "O": {"c": 0.118, "perpendicular to c": 0.077}, "F": {"c": 0.089, "perpendicular to c": 0.121}}}, "ground_state": {"method": "r²SCAN", "program": "dft", "energy_above_hull_meV_per_atom": 0, "magnetic_order": "none"}, "notes_on_the_results": {"notes": ["The zone's boundary is listed only where a wave doubles the cell. The softest mode there has 63% of its kinetic energy on Ba, 14% on O and 12% on F, and moves the atoms mostly perpendicular to c. Ba moves furthest.", "The remaining notes are on the crystal's structure and ground state.", "The crystal's relaxation began in space group P-6 with 16 atoms in the primitive cell, and ended within 0.03 Å of the higher symmetry of space group P-62c."]}, "run_times": {"this_property": ["r²SCAN single point (16 atoms, 144 k-points): 20 s on 4 vCPUs (AMD EPYC).", "r²SCAN single point, 16 runs: from 10 s (16 atoms, 144 k-points) to 25 s (32 atoms, 72 k-points) on 16 vCPUs (AMD EPYC), summing to 4.0 min.", "r²SCAN single point, 70 runs: from 14 s (32 atoms, 72 k-points) to 81 s (96 atoms, 24 k-points) on 16 vCPUs (AMD EPYC), summing to 43 min.", "r²SCAN DFPT permittivity and Born charges with their ground state (16 atoms, 75 k-points, further k-points of its own for the field's response): 13 s on 16 vCPUs (AMD EPYC).", "phonopy, phonon spectrum and thermal properties from given force constants (16 atoms): 4 s on 4 vCPUs (AMD EPYC).", "phonopy, phonon density of states from given force constants (16 atoms): 3 s on 4 vCPUs (AMD EPYC).", "phonopy, phonon dispersion from given force constants (16 atoms): 2 s on 4 vCPUs (AMD EPYC).", "Together these used 13 vCPU-hours."]}}